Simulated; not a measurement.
{"formula": "K2Fe(CO3)2", "space_group": "C2/m", "property": "refractive index and optical absorption", "method": {"name": "r²SCAN+U by independent particles, moved to HSE06's gap, without excitons, local fields, phonons or spin–orbit coupling", "program": "dft", "known_error": "We have no test on magnets, and in our tests on 54 other crystals with direct gaps over 1.2 eV, it missed the refractive index measured below the gap by 3% on average."}, "notes": ["In a magnet one shift for all transitions is crude, and those within an ion's own shell, which colour many such crystals, are missing.", "The onsets share the error of HSE06's gap. In our tests on 44 magnetic insulators of 3d metals, HSE06 missed the measured gap, mostly an edge of absorption, by 0.7 eV on average, and was usually too wide.", "The remaining notes are on the crystal's structure and ground state.", "In our tests on oxides, the gap in r²SCAN with a U missed measured ones by 0.5 eV on average, and was about as often too wide as too narrow.", "r²SCAN+U can choose the wrong magnetic order, or give one to a crystal that really has none.", "With a U, an order of the d orbitals can distort a crystal far more than it really does."], "structure": {"cell": {"a": 9.026, "b": 5.229, "c": 6.498, "beta": 118.85}, "sites": [["K", "4i", 0.2112, 0, 0.6299], ["Fe", "2a", 0, 0, 0], ["C", "4i", 0.4024, 0, 0.2162], ["O", "4i", 0.2619, 0, 0.2244], ["O", "8j", 0.0259, 0.2863, 0.7803]], "relaxed_in": "r²SCAN+U (U = 2.5 eV on Fe)", "starting_structure": "a calculated one, made by putting other elements into a structure from the Materials Project or the Crystallography Open Database and relaxing it with the learned potential PET-OMat"}, "values": {"refractive_index_at_long_wavelengths": 1.67, "electronic_permittivity": 2.79, "refractive_index_at_589_nm": 1.69, "refractive_index_at_589_nm_by_polarisation": {"perpendicular to the ab plane": 1.56, "along a": 1.75, "along b": 1.75}, "birefringence_at_long_wavelengths": 0.173, "birefringence_at_589_nm": 0.186, "abbe_number": 47, "onset_of_direct_absorption_at_1_per_μm_eV": 5.13, "onset_above_band_gap_eV": 1.23, "onset_of_direct_absorption_at_10_per_μm_eV": 5.48, "direct_absorption_at_589_nm_per_μm": 0, "efficiency_of_an_ideal_solar_cell_0.5_μm_thick_by_direct_absorption_percent": 0.0}, "ground_state": {"method": "r²SCAN+U", "program": "dft", "energy_above_hull_meV_per_atom": 0, "magnetic_order": "antiferromagnetic"}, "notes_on_the_results": {"notes": ["Every transition is moved up by 0.78 eV, which makes the least direct gap 3.91 eV, as in HSE06. That is also its band gap.", "The transition across r²SCAN+U's least direct gap is forbidden or nearly so: its Kane energy 2|p|²/m is under 0.01 eV. No transition at that point up to 3.0 eV higher has a mean Kane energy of 1 eV.", "Direct absorption that is under 1 per μm, but can still matter in a thick piece, begins at the least direct gap of 3.91 eV.", "Some polarisation reaches 1 per μm at 5.05 eV, and at 5.31 eV all of them do, a spread of 0.27 eV. The first polarisation lies along b and the last nearly perpendicular to the ab plane, 90° apart.", "Up to 11 eV, the mean ε₂, smoothed by 0.1 eV, has peaks of 0.80 at 5.7 eV, 2.5 at 8.3 eV and 1.7 at 9.9 eV.", "The remaining notes are on the crystal's structure and ground state.", "The crystal's relaxation began in space group R-3m with 11 atoms in the primitive cell, and didn't keep that symmetry."]}, "run_times": {"this_property": ["HSE06 single point with band energies (22 atoms, 18 k-points, bands at 6 k-points, spin-polarised): 75 s on 16 vCPUs (Intel Xeon).", "r²SCAN+U single point with independent-particle optics (22 atoms, 144 k-points, 149 bands, k·p interpolation between the k-points, spin-polarised): 1.7 min on 16 vCPUs (Intel Xeon).", "r²SCAN+U single point with independent-particle optics (22 atoms, 144 k-points, 1 k-point for the optics, 44 empty bands, spin-polarised): 71 s on 16 vCPUs (Intel Xeon).", "Together these used 67 vCPU-minutes."]}}